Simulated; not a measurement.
{"formula": "K3LiCd2H8", "space_group": "P-3m1", "property": "effective masses", "method": {"name": "r²SCAN without spin–orbit coupling or phonons, as the bare bands' conductivity masses, averaged over each edge's carriers at 300 K", "program": "The DFT code and BoltzTraP2 26.3.1", "known_error": "In our tests against HSE06 with spin–orbit coupling, r²SCAN's mean masses were 8% off for the electrons of 12 semiconductors and 13% off for the holes of nine, which were mostly too light."}, "notes": ["A carrier's mass is the harmonic mean over directions.", "The distance to the next band is the least at one k-point, among the states within 0.1 eV of the edge.", "Coordinates of k are in the reciprocal axes of the conventional cell.", "The remaining notes are on the crystal's structure and ground state.", "The gap in r²SCAN is typically 20 to 30% too narrow, by our tests."], "values": {"electron_mass_mₑ": 0.55, "electron_masses_by_direction_mₑ": {"in the ab plane": 0.59, "along c": 0.48}, "electron_density_of_states_mass_mₑ": 0.87, "effective_density_of_conduction_states_at_300_K_per_cm3": 2.1e+19, "conduction_bottom_at": "K", "distance_to_the_next_conduction_band_eV": 0.98, "hole_mass_mₑ": 1.7, "hole_masses_by_direction_mₑ": {"in the ab plane": 1.7, "along c": 1.7}, "hole_density_of_states_mass_mₑ": 6.1, "effective_density_of_valence_states_at_300_K_per_cm3": 3.8e+20, "valence_top_at": "near k = (0.15, 0.03, 0.04)", "distance_to_the_next_valence_band_eV": 0.03}, "structure": {"cell": {"a": 5.818, "c": 7.608}, "sites": [["K", "1a", 0, 0, 0], ["K", "2d", "1/3", "2/3", 0.3405], ["Li", "1b", 0, 0, 0.5], ["Cd", "2d", "1/3", "2/3", 0.7725], ["H", "2d", "1/3", "2/3", 0.0043], ["H", "6i", 0.1661, 0.8339, 0.6693]], "relaxed_in": "r²SCAN", "starting_structure": "a calculated one from the Alexandria database"}, "ground_state": {"method": "r²SCAN", "program": "dft", "energy_above_hull_meV_per_atom": 19, "magnetic_order": "none"}, "run_times": {"this_property": ["r²SCAN single point with band energies, 2 runs (14 atoms, 48 k-points): 7 s (bands at 1 k-point) and 10 s (bands at 38 k-points) on 4 vCPUs (Intel Xeon).", "r²SCAN single point with band energies, 5 runs (14 atoms, 48 k-points): from 6 s (bands at 81 k-points) to 16 s (bands at 320 k-points) on 16 vCPUs (Intel Xeon), summing to 56 s.", "BoltzTraP2, band interpolation and Boltzmann transport (14 atoms, 4 bands, 564 irreducible k-points): 16 s on 4 vCPUs (Intel Xeon).", "Together these used 17 vCPU-minutes."]}}